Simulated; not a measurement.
{"material": "PtS₂ on PtTeSe", "family": "stacked monolayers of transition-metal dichalcogenides", "design": {"first": "PtTeSe", "second": "PtS2"}, "what": "The band offsets of one monolayer on another. The barrier for an electron is the second sheet's conduction edge less the first's, and for a hole the first's valence edge less the second's. Where a sheet's two faces are of different elements, the one named last faces the other sheet. A polar sheet's free structure may be given either way up. No sheet's stability was tested. Structures are Cartesian, in Å.", "method": "Each free sheet is relaxed in r²SCAN+rVV10 within its structure type, after a rough relaxation in PBEsol. Its band edges against the vacuum are HSE06's, with r²SCAN's shift by spin–orbit coupling. A slightly strained common cell, relaxed in r²SCAN+rVV10, adds the dipole that joining makes. It stands for a twisted or incommensurate stack, on which the spacing and binding depend. The sheets' mixing of states and screening of each other are left out, as are excitons, and an alloy is one ordered cell. All is in VASP, without spin polarisation.", "check_against_measurements": {"summary": "Five measured barriers for electrons, all between dichalcogenides of Mo, W or Pt, were missed by 0.07 eV on average, and the difference between two that share a sheet by 0.13 eV, against 0.29 for predicting no change. Three are differences of excitons' energies that neglect their binding, so are probably too small (Baranowski 2017, Catanzaro 2023, Zhao 2024), one is converted from a valence offset (Li 2021, with Goryca 2019's gaps), and the only one from tunnelling spectra was missed by 0.26 eV (Zhang 2025). No polar sheet, no sheet of Zr, Hf or Pd, and no gap or binding energy was checked.", "properties": {"barrier for electrons": {"bar": "missed, with only five measured junctions and four independent changes, where it asks for six of each (their error in a change was 0.13 eV, against 0.29 for predicting none)", "least_change_taken_as_resolved": "0.3 eV"}}, "failed": {"barrier for holes": "an error in a change of 1.12 eV, against a bar of 0.35 and 1.07 for predicting no change, mostly through three doubtful measurements among nine"}}, "caution": "Some of these results are doubtful; see the notes after them.", "first": {"name": "PtTeSe", "formula": "PtTeSe", "structure_type": "octahedra, like CdI₂", "edges_against_the_facing_vacuum_eV": {"r2SCAN": {"valence": -5.848, "conduction": -4.722}, "HSE06": {"valence": -5.997, "conduction": -4.565}, "HSE06_with_spin_orbit_shift": {"valence": -5.727, "conduction": -4.596}}, "edges_in_this_cell's_zone": ["Γ", "0.82 Å⁻¹ from Γ"], "gap_eV": 1.131, "least_direct_gap_eV": 1.656, "vacuum_rise_from_far_to_facing_side_eV": 0.883, "before_relaxing": {"symbols": ["Se", "Pt", "Te"], "cell": [[3.6608, 0.0, 0.0], [-1.8304, 3.170346, 0.0], [0.0, 0.0, 17.188142]], "positions": [[-0.0, 2.113564, 7.0], [0.0, 0.0, 8.444454], [1.8304, 1.056782, 10.188142]]}, "relaxed": {"symbols": ["Se", "Pt", "Te"], "cell": [[3.832608, 0.0, 0.0], [-1.916304, 3.319136, 0.0], [0.0, 0.0, 16.727501]], "positions": [[-0.0, 2.212757, 7.0], [-0.0, 0.0, 8.309944], [1.916304, 1.106379, 9.727501]]}}, "second": {"name": "PtS2", "formula": "PtS2", "structure_type": "octahedra, like CdI₂", "edges_against_the_facing_vacuum_eV": {"r2SCAN": {"valence": -6.638, "conduction": -4.574}, "HSE06": {"valence": -7.033, "conduction": -4.344}, "HSE06_with_spin_orbit_shift": {"valence": -6.944, "conduction": -4.323}}, "edges_in_this_cell's_zone": ["0.49 Å⁻¹ from Γ", "0.46 Å⁻¹ from Γ"], "gap_eV": 2.621, "least_direct_gap_eV": 2.742, "vacuum_rise_from_far_to_facing_side_eV": -0.0, "before_relaxing": {"symbols": ["S", "Pt", "S"], "cell": [[3.4463, 0.0, 0.0], [-1.72315, 2.984583, 0.0], [0.0, 0.0, 16.719636]], "positions": [[-0.0, 1.989722, 7.0], [0.0, 0.0, 8.359818], [1.72315, 0.994861, 9.719636]]}, "relaxed": {"symbols": ["S", "Pt", "S"], "cell": [[3.526141, 0.0, 0.0], [-1.76307, 3.053728, 0.0], [0.0, 0.0, 16.491463]], "positions": [[-0.0, 2.035818, 7.0], [-0.0, 0.0, 8.245732], [1.76307, 1.017909, 9.491463]]}}, "alignment": "type I, with both carriers lowest in PtTeSe", "barriers_from_first_into_second_eV": {"electron": 0.239, "hole": 1.25}, "stack": {"principal_strains": [[0.0104, 0.0104], [-0.0101, -0.0101]], "spacing_A": 3.335, "rigid_binding_meV_per_A2": 15.02, "rise_of_second_sheet_by_the_dipole_eV": -0.033, "before_relaxing": {"symbols": ["Se", "Pt", "Te", "Se", "Pt", "Te", "Se", "Pt", "Te", "Se", "Pt", "Te", "Se", "Pt", "Te", "Se", "Pt", "Te", "Se", "Pt", "Te", "Se", "Pt", "Te", "Se", "Pt", "Te", "Se", "Pt", "Te", "Se", "Pt", "Te", "Se", "Pt", "Te", "Se", "Pt", "Te", "S", "Pt", "S", "S", "Pt", "S", "S", "Pt", "S", "S", "Pt", "S", "S", "Pt", "S", "S", "Pt", "S", "S", "Pt", "S", "S", "Pt", "S", "S", "Pt", "S", "S", "Pt", "S", "S", "Pt", "S", "S", "Pt", "S", "S", "Pt", "S", "S", "Pt", "S", "S", "Pt", "S", "S", "Pt", "S"], "cell": [[13.962346, 0.0, 0.0], [6.981172, 12.091747, 0.0], [0.0, 0.0, 22.557964]], "positions": [[12.351305, 9.611389, 9.727501], [10.740265, 11.161613, 8.417557], [10.203252, 8.991299, 7.0], [16.110398, 8.681255, 9.727501], [14.499359, 10.231478, 8.417557], [13.962346, 8.061165, 7.0], [5.907145, 7.75112, 9.727501], [18.258452, 9.301344, 8.417557], [17.721439, 7.13103, 7.0], [9.666239, 6.820986, 9.727501], [8.055199, 8.37121, 8.417557], [7.518186, 6.200896, 7.0], [13.425332, 5.890851, 9.727501], [11.814292, 7.441075, 8.417557], [11.277279, 5.270761, 7.0], [3.222079, 4.960717, 9.727501], [15.573386, 6.510941, 8.417557], [15.036373, 4.340627, 7.0], [6.981172, 4.030583, 9.727501], [5.370133, 5.580806, 8.417557], [4.83312, 3.410493, 7.0], [10.740266, 3.100448, 9.727501], [9.129226, 4.650672, 8.417557], [8.592213, 2.480358, 7.0], [14.499359, 2.170314, 9.727501], [12.888319, 3.720538, 8.417557], [12.351306, 1.550224, 7.0], [4.296106, 1.240179, 9.727501], [2.685066, 2.790403, 8.417557], [2.148053, 0.620089, 7.0], [8.0552, 0.310045, 9.727501], [6.44416, 1.860269, 8.417557], [12.888319, 11.781702, 7.0], [18.795465, 11.471658, 9.727501], [10.203253, 0.930134, 8.417557], [16.647412, 10.851568, 7.0], [8.592212, 10.541523, 9.727501], [0.0, 0.0, 8.417557], [6.444159, 9.921433, 7.0], [7.291172, 8.231165, 15.557964], [5.545879, 9.23881, 14.312232], [5.545879, 7.22352, 13.066501], [10.781758, 8.231165, 15.557964], [9.036465, 9.23881, 14.312232], [9.036466, 7.22352, 13.066501], [14.272345, 8.231165, 15.557964], [12.527052, 9.23881, 14.312232], [12.527052, 7.22352, 13.066501], [17.762932, 8.231165, 15.557964], [16.017639, 9.23881, 14.312232], [16.017639, 7.22352, 13.066501], [5.545879, 5.208229, 15.557964], [3.800586, 6.215874, 14.312232], [3.800586, 4.200583, 13.066501], [9.036466, 5.208229, 15.557964], [7.291173, 6.215874, 14.312232], [7.291173, 4.200583, 13.066501], [12.527052, 5.208229, 15.557964], [10.781759, 6.215874, 14.312232], [10.781759, 4.200583, 13.066501], [16.017639, 5.208229, 15.557964], [14.272346, 6.215874, 14.312232], [14.272346, 4.200583, 13.066501], [3.800586, 2.185292, 15.557964], [2.055293, 3.192937, 14.312232], [2.055293, 1.177646, 13.066501], [7.291173, 2.185292, 15.557964], [5.54588, 3.192937, 14.312232], [5.54588, 1.177646, 13.066501], [10.781759, 2.185292, 15.557964], [9.036466, 3.192937, 14.312232], [9.036466, 1.177646, 13.066501], [14.272346, 2.185292, 15.557964], [12.527053, 3.192937, 14.312232], [12.527053, 1.177646, 13.066501], [9.036465, 11.254102, 15.557964], [0.31, 0.17, 14.312232], [7.291172, 10.246457, 13.066501], [12.527051, 11.254102, 15.557964], [3.800587, 0.17, 14.312232], [10.781759, 10.246457, 13.066501], [16.017638, 11.254102, 15.557964], [7.291173, 0.17, 14.312232], [14.272345, 10.246457, 13.066501], [19.508225, 11.254102, 15.557964], [10.78176, 0.17, 14.312232], [17.762932, 10.246457, 13.066501]]}, "relaxed": {"symbols": ["Se", "Pt", "Te", "Se", "Pt", "Te", "Se", "Pt", "Te", "Se", "Pt", "Te", "Se", "Pt", "Te", "Se", "Pt", "Te", "Se", "Pt", "Te", "Se", "Pt", "Te", "Se", "Pt", "Te", "Se", "Pt", "Te", "Se", "Pt", "Te", "Se", "Pt", "Te", "Se", "Pt", "Te", "S", "Pt", "S", "S", "Pt", "S", "S", "Pt", "S", "S", "Pt", "S", "S", "Pt", "S", "S", "Pt", "S", "S", "Pt", "S", "S", "Pt", "S", "S", "Pt", "S", "S", "Pt", "S", "S", "Pt", "S", "S", "Pt", "S", "S", "Pt", "S", "S", "Pt", "S", "S", "Pt", "S", "S", "Pt", "S"], "cell": [[13.962346, 0.0, 0.0], [6.981172, 12.091747, 0.0], [0.0, 0.0, 22.561006]], "positions": [[12.353858, 9.609918, 9.693522], [10.739114, 11.161077, 8.401002], [10.206138, 8.992025, 7.002409], [16.108519, 8.686556, 9.692038], [14.4985, 10.231231, 8.399095], [13.962115, 8.062535, 7.0], [5.912173, 7.758206, 9.681272], [18.257972, 9.30449, 8.399545], [17.718537, 7.134214, 7.002907], [9.673797, 6.816375, 9.682817], [8.05629, 8.373588, 8.398167], [7.518995, 6.201579, 7.00499], [13.425001, 5.890417, 9.693344], [11.81609, 7.440607, 8.398625], [11.279223, 5.270023, 7.004045], [3.214076, 4.969486, 9.687252], [15.572241, 6.512204, 8.399487], [15.03467, 4.341838, 7.005004], [6.975559, 4.027534, 9.675301], [5.368271, 5.582053, 8.395777], [4.830179, 3.409872, 7.005001], [10.738124, 3.090013, 9.69049], [9.13061, 4.648802, 8.396725], [8.591404, 2.476492, 7.00416], [14.496053, 2.170874, 9.6968], [12.889154, 3.719239, 8.403253], [12.350572, 1.549541, 7.005823], [4.29017, 1.241892, 9.691882], [2.68241, 2.789818, 8.402555], [2.148458, 0.619973, 7.005439], [8.049993, 0.303758, 9.691895], [6.441531, 1.857758, 8.397608], [12.887253, 11.779203, 7.000965], [18.798555, 11.470612, 9.694087], [10.20342, 0.928614, 8.401576], [16.645442, 10.850947, 7.001731], [8.599943, 10.544456, 9.692091], [-0.000348, 0.000974, 8.401141], [6.444236, 9.922663, 7.004765], [7.289939, 8.235735, 15.559205], [5.544238, 9.239107, 14.29144], [5.541259, 7.216432, 13.037202], [10.781686, 8.236652, 15.556711], [9.035314, 9.241892, 14.291865], [9.030867, 7.229043, 13.035386], [14.270522, 8.230431, 15.554884], [12.527285, 9.240074, 14.287175], [12.52588, 7.229492, 13.020306], [17.759872, 8.229238, 15.557052], [16.017216, 9.237649, 14.287384], [16.017327, 7.21793, 13.022309], [5.543549, 5.206226, 15.561006], [3.798314, 6.213254, 14.29521], [3.807091, 4.193184, 13.030808], [9.039393, 5.209729, 15.560444], [7.290829, 6.217036, 14.302086], [7.296439, 4.203232, 13.04142], [12.526313, 5.207984, 15.554863], [10.782265, 6.218272, 14.292901], [10.782743, 4.210907, 13.027034], [16.012224, 5.204548, 15.556141], [14.271532, 6.215208, 14.287226], [14.274728, 4.20188, 13.017693], [3.79946, 2.183784, 15.555727], [2.054793, 3.19107, 14.28731], [2.058651, 1.174866, 13.017319], [7.295818, 2.182375, 15.558916], [5.547165, 3.190841, 14.296681], [5.554773, 1.175993, 13.025111], [10.786255, 2.182736, 15.555194], [9.039892, 3.193065, 14.295888], [9.041423, 1.182117, 13.024701], [14.271464, 2.184464, 15.552521], [12.528335, 3.19321, 14.285906], [12.527141, 1.179961, 13.016399], [9.036451, 11.258991, 15.554174], [0.309967, 0.170692, 14.284635], [7.285089, 10.243732, 13.023795], [12.528667, 11.255465, 15.555129], [3.801266, 0.170257, 14.286891], [10.781227, 10.247781, 13.019961], [16.020617, 11.25132, 15.554946], [7.293863, 0.16924, 14.289074], [14.274233, 10.246445, 13.017631], [19.509213, 11.254332, 15.553861], [10.783619, 0.169754, 14.286492], [17.759737, 10.24257, 13.020162]]}}, "notes_on_the_results": {"warnings": ["One barrier is too near zero for this method to settle the type of alignment."]}, "run_times": ["r²SCAN+rVV10 relaxation of a free sheet in VASP, on 8×8 k-points (3 atoms): 278 s on 16 vCPUs (AMD EPYC).", "r²SCAN and HSE06 bands of a free sheet in VASP, on 12×12 k-points (3 atoms): 87 s on 16 vCPUs (Intel Xeon).", "r²SCAN bands of a free sheet with spin–orbit coupling in VASP, on 24×24 k-points (3 atoms): 518 s on 16 vCPUs (AMD EPYC).", "r²SCAN+rVV10 relaxation of a free sheet in VASP, on 9×9 k-points (3 atoms): 196 s on 16 vCPUs (Intel Xeon).", "r²SCAN and HSE06 bands of a free sheet in VASP, on 18×18 k-points (3 atoms): 285 s on 16 vCPUs (AMD EPYC).", "r²SCAN bands of a free sheet with spin–orbit coupling in VASP, on 36×36 k-points (3 atoms): 313 s on 16 vCPUs (AMD EPYC).", "r²SCAN+rVV10 search for the stack's spacing in VASP, on 2×2 k-points (87 atoms): 8,674 s on 60 vCPUs (AMD EPYC).", "r²SCAN+rVV10 relaxation of the stack in VASP, on 2×2 k-points (87 atoms): 9,461 s on 60 vCPUs (AMD EPYC).", "r²SCAN+rVV10 energy and dipole of the stack in VASP, on 2×2 k-points (87 atoms): 1,017 s on 60 vCPUs (AMD EPYC).", "r²SCAN+rVV10 energy and dipole of the stack's lower sheet in VASP, on 2×2 k-points (39 atoms): 2,139 s on 60 vCPUs (AMD EPYC).", "r²SCAN+rVV10 energy and dipole of the stack's upper sheet in VASP, on 2×2 k-points (48 atoms): 1,246 s on 60 vCPUs (AMD EPYC)."]}